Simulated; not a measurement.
{"material": "amorphous Ge₂₅Se₃₈Te₃₇", "nominal_atomic_percent": {"Ge": 25.0, "Se": 38.0, "Te": 37.0}, "how_its_cells_were_made": "A learned potential (a NEP) cooled 6 melts of about 100 atoms (starting temperature 1200 K) at 0.7 K/ps, under 0.3 GPa, and another, PET-MAD, annealed them. VASP, in r²SCAN+rVV10 without spin, then relaxed each glass's atoms and volume at 0 K. The melts were cooled under a load, which was chosen to bring six trial glasses near their measured densities. So fast a quench leaves more disorder than a real glass has, and the composition may really crystallise or unmix.", "cell": "Number 6 of 6. One cell's values scatter about the glass's.", "atoms_in_the_cell": {"Ge": 25, "Se": 38, "Te": 37}, "structure": {"method": "A learned potential's quench, last relaxed in r²SCAN+rVV10 by our DFT code.", "cubic_cell_side_angstrom": 14.922, "positions_angstrom": {"Ge": [[7.91, 13.22, 11.16], [0.3, 11.49, 9.97], [14.26, 5.7, 10.95], [2.49, 5.3, 8.86], [11.78, 2.92, 5.73], [1.66, 3.2, 4.42], [6.5, 1.44, 9.83], [6.68, 0.5, 3.63], [8.88, 7.65, 0.17], [11.64, 6.26, 9.57], [2.03, 3.62, 11.55], [6.56, 1.05, 6.74], [7.76, 3.94, 14.85], [8.54, 8.0, 10.07], [11.47, 9.17, 1.09], [2.3, 11.13, 6.98], [14.9, 13.2, 0.86], [1.06, 0.29, 3.48], [5.07, 3.77, 12.31], [10.65, 4.05, 1.79], [14.1, 7.59, 2.97], [13.46, 4.79, 5.42], [13.5, 13.51, 12.53], [12.23, 6.9, 6.0], [9.27, 10.82, 8.79]], "Se": [[10.07, 4.13, 6.89], [0.68, 4.29, 6.32], [8.33, 1.01, 8.39], [14.21, 11.55, 2.48], [6.98, 3.48, 10.97], [3.44, 2.02, 12.57], [8.31, 1.73, 14.16], [10.31, 9.22, 13.97], [5.5, 4.62, 14.47], [0.15, 4.38, 12.77], [7.34, 12.17, 9.09], [13.13, 4.43, 9.24], [10.07, 14.2, 11.07], [12.91, 8.77, 4.66], [0.03, 11.99, 13.71], [14.08, 0.75, 13.38], [9.34, 5.78, 9.76], [0.06, 10.89, 7.66], [9.96, 7.84, 2.33], [2.09, 14.03, 1.67], [6.07, 14.02, 5.51], [1.52, 3.06, 9.35], [2.73, 1.14, 4.98], [8.27, 8.84, 7.84], [13.68, 5.26, 3.07], [13.56, 8.15, 0.72], [3.61, 5.46, 11.32], [7.0, 2.51, 4.93], [14.03, 13.56, 10.22], [5.21, 0.62, 1.89], [12.15, 8.04, 8.07], [4.77, 1.63, 8.22], [8.19, 4.11, 2.22], [3.24, 13.0, 8.1], [0.12, 2.38, 2.82], [6.0, 14.66, 11.38], [10.03, 9.74, 10.77], [12.35, 6.81, 11.8]], "Te": [[3.67, 8.97, 7.67], [11.7, 11.61, 2.01], [0.89, 7.57, 9.91], [8.98, 11.05, 4.81], [2.9, 9.13, 12.74], [14.04, 9.55, 11.18], [2.83, 12.13, 10.46], [4.99, 9.73, 11.13], [6.09, 10.39, 5.89], [9.46, 5.55, 13.69], [3.29, 10.63, 0.18], [6.72, 7.54, 11.83], [4.61, 10.72, 3.64], [2.31, 12.07, 4.56], [7.8, 11.69, 13.21], [11.13, 1.88, 3.47], [3.64, 4.57, 3.38], [11.02, 12.87, 13.1], [3.29, 7.03, 5.62], [6.46, 13.64, 0.0], [3.96, 13.01, 13.94], [9.05, 14.51, 2.81], [9.98, 5.88, 5.04], [14.4, 13.67, 4.96], [14.78, 0.48, 7.07], [6.54, 8.81, 0.4], [12.16, 1.05, 7.52], [10.14, 13.45, 5.62], [10.75, 2.33, 14.45], [11.31, 11.82, 7.62], [5.72, 7.42, 2.64], [2.37, 6.09, 1.48], [7.21, 7.92, 4.86], [4.54, 5.1, 7.19], [1.7, 8.33, 2.9], [7.88, 11.96, 2.33], [13.1, 0.19, 0.73]]}}, "density": {"method": "The volume that VASP's r²SCAN+rVV10 gave after the learned potential's quench.", "known_error": "It was about 4% under the measured density in 32 chalcogenide glasses and films.", "g_per_cm3": 4.77}, "thermal_conductivity": {"method": "Calculated by the harmonic theory of Allen and Feldman, in r²SCAN+rVV10 without spin, by our plane-wave PAW DFT code. That relaxed the cell's atoms again at its volume, to 0.003 eV/Å, and found its force constants by perturbation theory, at 300 eV and Γ. They were interpolated to 4×4×4 wavevectors, with the long-ranged forces of the Born charges. A mode's diffusivity sums its couplings to the others by the heat flux, and we gave that sum's delta function a Gaussian's standard deviation of 0.33 meV, which is four spacings of the lower half of the modes. The modes have Bose–Einstein statistics, and the structure is frozen at every temperature. Anharmonicity, the long free paths of sound waves, any electrons' heat and a film's interfaces are left out.", "known_error": "It usually reads low, and it failed its check on changes. For about 35 chalcogenide glasses and films at room temperature, it gave a median of about 0.75 of the measured value, and 0.6 to 1.15 for eight in ten. Most bulk selenides read about 0.7, as did Ge₂Sb₂Te₅, the best-measured film, while one laboratory's films and two Te-rich glasses mostly read high. It followed the changes among bulk Ge–Ga–Se glasses, but among like tellurides it did worse than assuming none. Other temperatures are unchecked, and many such glasses soften or crystallise below 600 K.", "at_300_k_w_per_m_k": 0.123, "along_x_y_and_z_at_300_k_w_per_m_k": [0.128, 0.116, 0.124], "by_temperature_w_per_m_k": {"100 K": 0.113, "150 K": 0.118, "200 K": 0.121, "250 K": 0.122, "300 K": 0.123, "400 K": 0.123, "500 K": 0.124, "600 K": 0.124}}, "dielectric_response": {"method": "Perturbation theory in r²SCAN+rVV10 by our DFT code, on one shifted k-point, with the ions' part from the harmonic modes at Γ. One soft mode can dominate that part in a cell.", "known_error": "These weren't checked against measurements, and defect levels in a quenched cell's gap can inflate them. In 99 chalcogenide cells the electronic constant was a median 6% above that of a method in VASP, and the static one 9%. In this cell, the program warned that the k-points may be too few for this response.", "electronic_dielectric_constant": 9.86, "static_dielectric_constant": 16.4, "mean_born_charges_e": {"Ge": 2.31, "Se": -1.43, "Te": -0.09}}, "run_times": ["r²SCAN+rVV10 relaxation, perturbation theory with a field and Allen–Feldman sums in our DFT code (100 atoms): 2,792 s on 16 vCPUs (AMD EPYC)."]}